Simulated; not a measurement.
{"formula": "Rb3KCd2H8", "space_group": "P-3m1", "property": "spin–orbit splittings at the band edges", "method": {"name": "r²SCAN with spin–orbit coupling", "program": "dft", "known_error": "In our tests on 11 semiconductors with no atom heavier than tellurium, r²SCAN's split-off energies were typically 5% under the measured ones (in Carrier and Wei, arXiv:cond-mat/0403409), while its gaps are usually too narrow, and its spin splittings have had only one test against measurement (Sakano et al., arXiv:1205.3005)."}, "notes": ["The bands, and so the gap, were made self-consistent with spin–orbit coupling, with no atom moved.", "The crystal has an inversion, which with time reversal keeps every level twofold, so no band's spins are split.", "The remaining notes are on the crystal's structure and ground state.", "The gap in r²SCAN is typically 20 to 30% too narrow, by our tests."], "values": {"r²SCAN_gap_without_the_coupling_eV": 4.22, "r²SCAN_gap_with_the_coupling_eV": 4.22, "valence_top_at": "Γ", "conduction_bottom_at": "M", "valence_spin_splitting_meV": 0, "valence_spin_splitting_coefficient_α_eV_Å": 0, "conduction_spin_splitting_meV": 0, "conduction_spin_splitting_coefficient_α_eV_Å": 0}, "structure": {"cell": {"a": 6.36, "c": 8.262}, "sites": [["Rb", "1a", 0, 0, 0], ["Rb", "2d", "1/3", "2/3", 0.3254], ["K", "1b", 0, 0, 0.5], ["Cd", "2d", "1/3", "2/3", 0.7837], ["H", "2d", "1/3", "2/3", -0.0013], ["H", "6i", 0.1793, 0.8207, 0.6974]], "relaxed_in": "r²SCAN", "starting_structure": "a calculated one from the Alexandria database"}, "ground_state": {"method": "r²SCAN", "program": "dft", "energy_above_hull_meV_per_atom": 22, "magnetic_order": "none"}, "notes_on_the_results": {"notes": ["Without the coupling, neither edge is a threefold level that lies clear of the other bands, so no split-off energy is given."]}, "run_times": {"this_property": ["r²SCAN+SOC single point with band energies (14 atoms, 36 k-points, with a search for the band edges over many further k-points): 11 s on 16 vCPUs (Intel Xeon)."]}}